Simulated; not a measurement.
{"series": "Pairs of a vacancy of Zn with a defect on a site of Te in zinc-blende ZnTe, at the charge 0", "what_changes": "the partner", "about": "These values are gathered from the members' own records, and the series may have further members that aren't given here. A pair of members is compared in the methods that have both. The methods disagree on it if two put it in opposite orders, each by more than any stated margin, and it's otherwise too close to tell if one is within that margin. Signs are counted likewise. A percentage is null where the mean size is within the margin. Agreement between methods doesn't show that they're right.", "quantities": [{"quantity": "the relaxation volume, in Å³", "methods_and_checks": ["Plane-wave PAW DFT, from supercells' stresses, with each method on its own lattice. Against measurements, and as a share of their mean size, HSE06 missed the volumes of 12 dopants in Si, Ge, GaAs and diamond by 20% on average, the pressure shifts of 16 levels in Si, Ge, GaAs and InP by 19%, and the traceless dipoles of 6 defects in Si and diamond by 26%, with every clear sign right. Most of those levels' shifts are largely the band's own. No other host was checked, and so no oxide or nitride."], "members": [{"member": "Cl on a site of Te", "HSE06": -16.8, "DD-r²SCAN": -17.7, "r²SCAN": -19.2}, {"member": "N on a site of Te", "HSE06": -27.3, "DD-r²SCAN": -28.2, "r²SCAN": -29.8}, {"member": "a vacancy of Te", "HSE06": 3.7, "DD-r²SCAN": 3.4, "r²SCAN": 3.0}], "agreement": {"margin": 0.7, "all methods": {"on_each_member's_sign": {"agree": 3, "disagree": 0}, "on_each_pair's_order": {"agree": 3, "disagree": 0}}, "DD-r²SCAN against HSE06": {"on_each_member's_sign": {"agree": 3, "disagree": 0}, "on_each_pair's_order": {"agree": 3, "disagree": 0}, "mean_difference": -0.7, "mean_absolute_difference_as_percent_of_the_mean_size": 4.4, "mean_absolute_difference_in_changes_between_members_as_percent_of_their_mean_size": 1.9}, "r²SCAN against HSE06": {"on_each_member's_sign": {"agree": 3, "disagree": 0}, "on_each_pair's_order": {"agree": 3, "disagree": 0}, "mean_difference": -1.87, "mean_absolute_difference_as_percent_of_the_mean_size": 11.7, "mean_absolute_difference_in_changes_between_members_as_percent_of_their_mean_size": 5.8}}}]}